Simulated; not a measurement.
{"formula": "LaY3O6", "space_group": "C2", "property": "point defect", "of": {"defect": "Zr on La's site", "site": ["La", "2a", 0, 0, 0]}, "method": {"name": "r²SCAN supercell at one k-point, searched from several starting structures in PBEsol, relaxed in VASP, given its energies by single points in our DFT code, corrected for its size, and set against HSE06's band edges", "program": "VASP 6.6.1 for the supercells' structures, with our DFT code for their energies, our DFT code for the band edges and the permittivity, and pydefect 0.10.1 for the correction", "known_error": "Twenty donors' levels were 0.15 eV from measured ones on average, but the seven deeper than 0.1 eV were 0.4 off and the worst 1.4; formation energies were 0.5 eV off for Schottky and Frenkel pairs, nearly all in halides, and a like calculation of neutral oxygen vacancies was 0.8 eV off. All those tests but the oxygen vacancies' had VASP's energies for the supercells, and not our DFT code's. The cells weren't relaxed again in our DFT code, which would usually change the energies only slightly."}, "notes": ["Each charge's spin was chosen at a k-point that splits degenerate levels, and in PBEsol unless another came close there, so a higher one may be the true one. Only the nearest neighbours are listed, so longer bonds may be left out. HSE06 often makes so wide a gap too narrow, by a few tenths of an eV or, in the widest, by over 2 eV, so levels may lie further from one edge or both than is given, and one just inside the true gap may be missed. The edges' error also passes into the formation energies of charged states, and of those with a shallow or localised carrier.", "The remaining notes are on the crystal's structure and ground state.", "The gap in r²SCAN is typically 20 to 30% too narrow, by our tests."], "caution": "Some of these results are doubtful; see the notes after them.", "structure": {"cell": {"a": 15.293, "b": 10.789, "c": 10.785, "beta": 134.85}, "sites": [["La", "2a", 0, 0, 0], ["La", "2a", 0, 0.4939, 0], ["La", "4c", 0.03, 0.7764, 0.2831], ["Y", "2b", 0, 0.0609, 0.5], ["Y", "2b", 0, 0.5543, 0.5], ["Y", "4c", 0.0344, 0.2758, 0.7812], ["Y", "4c", 0.2415, 0.2789, 0.7386], ["Y", "4c", 0.2485, 0.5261, 0.9667], ["Y", "4c", 0.2487, 0.0262, 0.5339], ["Y", "4c", 0.2497, 0.2742, 0.249], ["O", "4c", 0.1056, 0.4049, 0.7045], ["O", "4c", 0.114, 0.1517, 0.0087], ["O", "4c", 0.1152, 0.1755, 0.4747], ["O", "4c", 0.1156, 0.9096, 0.5266], ["O", "4c", 0.1232, 0.3699, 0.2684], ["O", "4c", 0.1227, 0.6482, 0.2189], ["O", "4c", 0.123, 0.6698, 0.7568], ["O", "4c", 0.1317, 0.8761, 0.993], ["O", "4c", 0.1519, 0.1361, 0.7811], ["O", "4c", 0.1534, 0.6302, 0.5256], ["O", "4c", 0.1565, 0.4112, 0.0219], ["O", "4c", 0.1591, 0.9171, 0.2917]], "relaxed_in": "r²SCAN", "starting_structure": "a guess, made by putting other elements into another crystal's structure, and relaxing or resizing it with learned potentials"}, "values": {"host_band_gap_eV": 5.19, "stable_charges": [1, -1], "further_charges_may_be_stable": true, "transition_levels": [{"charges": "+1/-1", "above_valence_band_eV": 4.95, "below_conduction_band_eV": 0.24}], "formation_energy_with_fermi_level_at_valence_band_top_eV": {"+1": -4.08, "-1": 5.82}, "formation_energy_with_fermi_level_in_mid_gap_eV": -1.48, "growth_for_these_energies": {"favours_the_defect": "most", "chemical_potentials_from_elements_at_0_K_eV": {"Zr": -0.09, "La": -0.5}, "in_equilibrium_with": ["the phases into which the crystal would decompose, in its place", "solid La₂O₃ from the Materials Project", "solid Zr₃O from the Materials Project", "solid La₂Zr₂O₇ from the Materials Project"]}}, "ground_state": {"method": "r²SCAN", "program": "our DFT code", "energy_above_hull_meV_per_atom": 22, "magnetic_order": "none"}, "notes_on_the_results": {"notes": ["Charges from +1 to −1 were calculated, in a supercell of 80 atoms whose images lie 10.8 Å apart. There, at one mean-value k-point, away from Γ, VASP relaxed 13 defect structures with PBEsol, and then, with r²SCAN, the best at each charge that the defect held. A relaxation stops, often at its first step in the second functional, once it is predicted to gain under 4 meV more in the first or 8 meV in the second, and that gain is counted. One that runs out of steps may have up to 50 meV left. The size correction (after Kumagai and Oba) uses a static permittivity of 14.0 to 14.2 by axis. Of three sites it is on the one that is lowest at a charge of +1, by 0.06 and 0.08 eV in PBEsol. Its other charges were started only there, and on another site its levels may differ.", "Aligned by the mean electrostatic potential, HSE06's valence-band top lies 0.72 eV below r²SCAN's, and its conduction-band bottom 0.29 eV above r²SCAN's, whose gap is 4.18 eV with the supercell's settings. Unless it is said below, a deep level stays put while those edges move, so its depth changes by that edge's shift.", "The formation energies and levels are from single points in our DFT code with r²SCAN, at the same k-point, on the structures that VASP relaxed: the perfect cell's and the defect's at charges of +1, 0 and −1. The elements' energies are our DFT code's too, as the chemical potentials are. The structures, the spins, the orbitals that decide which states count and the trapped electron's binding are VASP's. So are r²SCAN's own gap and band edges above.", "The level (+1/−1) is where those two charges cross, but the charge 0 may be stable between them, since the search for a trapped electron found only one that has at most a quarter of its orbital on any one atom, and whose depth this method can't give. Such a carrier can still be a small polaron that one atom shares with its neighbours. By r²SCAN or r²SCAN+rVV10, with the self-interaction taken out, most that we examined had over two thirds of their orbital on seven atoms. The charge of −1 may not be stable at all, since the state at a charge of 0 may lie lower.", "At a charge of +1, it has 6 O at 2.11 to 2.23 Å, where La had 6 O at 2.34 to 2.46 Å. At a charge of −1, it has 5 O at 2.08 to 2.37 Å, where La had 6 O at 2.34 to 2.46 Å (of which 1 O is now 3.06 Å away), and lies 0.4 Å off the site.", "These energies put the crystal 22 meV per atom above its competing phases of other formulas, which is within the functional's error, so it is taken as level with them, which narrows the chemical potentials' range or fixes them.", "Where Zr has a partly filled d or f shell, its levels are less sure, since r²SCAN misplaces such a shell. Much of the conduction-band bottom lies on La, whose 4f levels r²SCAN misplaces, so the defect's levels are less sure than usual.", "These further numbers aren't settled. A state at a charge of 0 isn't counted, since a carrier might trap itself more deeply. If it is counted, then by r²SCAN's own states, at +1, 0 and −1, the metastable (+1/0) lies 0.22 eV below the conduction-band bottom. At a charge of 0 the search for a trapped electron found one that is bound by 0.70 eV, but only 20% of it lies on its leading atom. The distortion that traps the electron costs 1.04 eV, so that its light would peak at 3.45 eV.", "O₂ is taken as no richer than at 1000 K and 1 bar, and all else is at 0 K. With the Fermi level less than 4.08 eV above the valence-band top its energy is below zero, so it would form until it had pushed the Fermi level back."]}, "run_times": {"this_property": ["Our DFT code, r²SCAN single point (40 atoms, 24 k-points): 25 s on 16 vCPUs (Intel Xeon).", "Our DFT code, HSE06 single point with band energies (40 atoms, 2×2×2 k-mesh, bands at 1 k-point): 6.3 min on 16 vCPUs (Intel Xeon).", "Our DFT code, r²SCAN single point with band energies (40 atoms, 3×3×3 k-mesh, bands at 4 k-points): 33 s on 16 vCPUs (Intel Xeon).", "Our DFT code, r²SCAN DFPT Γ-point phonons, permittivity and Born charges with their ground state (40 atoms, 24 k-points, further k-points of its own for the field's response): 4.6 min on 16 vCPUs (AMD EPYC).", "pydefect, finite-size charge corrections, 20 runs: 2 to 5 s each on 4 vCPUs, summing to 55 s.", "Our DFT code, r²SCAN single point, 4 runs (80 atoms, 1 k-point): from 34 s (charged cell) to 66 s (spin-polarised) on 4 vCPUs (Intel Xeon), summing to 2.9 min.", "Its runs, timed or not, include those on the perfect crystal, and any on an element, but not those behind its hull of competing phases."]}}